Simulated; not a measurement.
{"material": "amorphous Ge₂₅Sb₁₇As₁₄Se₄₄", "nominal_atomic_percent": {"As": 14.0, "Ge": 25.0, "Sb": 17.0, "Se": 44.0}, "how_its_cells_were_made": "A learned potential (a NEP) cooled 6 melts of about 100 atoms (starting temperature 1200 K) at 0.7 K/ps, under 0.3 GPa, and another, PET-MAD, annealed them. VASP, in r²SCAN+rVV10 without spin, then relaxed each glass's atoms and volume at 0 K. The melts were cooled under a load, which was chosen to bring six trial glasses near their measured densities. So fast a quench leaves more disorder than a real glass has, and the composition may really crystallise or unmix.", "cells": 6, "density": {"method": "The volume that VASP's r²SCAN+rVV10 gave after the learned potential's quench.", "known_error": "It was about 4% under the measured density in 32 chalcogenide glasses and films.", "g_per_cm3": 4.92}, "thermal_conductivity": {"method": "Calculated by the harmonic theory of Allen and Feldman, in r²SCAN+rVV10 without spin, by our plane-wave PAW DFT code. That relaxed each cell's atoms again at its volume, to 0.003 eV/Å, and found its force constants by perturbation theory, at 300 eV and Γ. They were interpolated to 4×4×4 wavevectors, with the long-ranged forces of the Born charges. Those forces are left out in cell 1, and the levels there are smeared by 0.05 eV. A mode's diffusivity sums its couplings to the others by the heat flux, and we gave that sum's delta function a Gaussian's standard deviation of 0.38 to 0.41 meV, which is four spacings of the lower half of the modes. The modes have Bose–Einstein statistics, and the structure is frozen at every temperature. Anharmonicity, the long free paths of sound waves, any electrons' heat and a film's interfaces are left out.", "known_error": "It usually reads low, and it failed its check on changes. For about 35 chalcogenide glasses and films at room temperature, it gave a median of about 0.75 of the measured value, and 0.6 to 1.15 for eight in ten. Most bulk selenides read about 0.7, as did Ge₂Sb₂Te₅, the best-measured film, while one laboratory's films and two Te-rich glasses mostly read high. It followed the changes among bulk Ge–Ga–Se glasses, but among like tellurides it did worse than assuming none. Other temperatures are unchecked, and many such glasses soften or crystallise below 600 K.", "numerical_tests": "In tests on about ten chalcogenide cells, another k-point moved the value at 300 K by up to 4%, and the recommended 500 eV by about 1% at most. Leaving out the Born charges' forces lowered it by 2 to 6%. VASP's force constants, with our own sum, gave 7% more in one cell. Twice the atoms moved GeSe₂'s by −1 ± 3%.", "cautions": ["Some of these results are doubtful; see the notes after them."], "at_300_k_w_per_m_k": 0.17, "its_standard_error_over_the_cells": 0.004, "by_cell_at_300_k_w_per_m_k": {"1": 0.167, "2": 0.159, "3": 0.182, "4": 0.162, "5": 0.179, "6": 0.171}, "thermal_diffusivity_at_300_k_mm2_per_s": 0.122, "by_temperature_w_per_m_k": {"100 K": 0.154, "150 K": 0.163, "200 K": 0.167, "250 K": 0.169, "300 K": 0.17, "400 K": 0.171, "500 K": 0.172, "600 K": 0.172}, "notes_on_the_results": {"cautions": ["In cell 4, some interpolated modes away from Γ are imaginary, and are left out.", "Cell 1: Its response to a field was very uneven, or off by over 10% by the program's estimate, so it was run again without the field."]}}, "minimum_thermal_conductivity": {"method": "Cahill and Pohl's formula, for comparison, with the speeds of sound from Voigt's averages of VASP's r²SCAN+rVV10 elastic constants. For those a learned potential proposed how the ions follow a strain.", "known_error": "It reads high. For about 35 chalcogenides, the value at 300 K was a median 1.3 times the measured one, and 1.1 to 2.1 for eight in ten. Such cells' Young's moduli average about 14% under the measured ones, so the speeds are probably a little low.", "longitudinal_and_transverse_speeds_km_per_s": [2.6, 1.44], "at_300_k_w_per_m_k": 0.32, "at_high_temperature_w_per_m_k": 0.33}, "thermodynamics": {"method": "Our harmonic sums over the same r²SCAN+rVV10 modes of our DFT code, at constant volume.", "known_error": "They weren't checked against measurements. They leave out anharmonicity, expansion, the glass transition and the configurational entropy.", "heat_capacity_j_per_g_k": {"100 K": 0.21, "150 K": 0.249, "200 K": 0.268, "250 K": 0.277, "300 K": 0.283, "400 K": 0.289, "500 K": 0.291, "600 K": 0.293}, "vibrational_entropy_at_300_k_j_per_k_and_mole_of_atoms": 41.0, "zero_point_energy_mev_per_atom": 25.8}, "vibrations": {"method": "Our sums over the same harmonic r²SCAN+rVV10 modes and Allen–Feldman diffusivities of our DFT code, with the cells pooled. A participation ratio is 1 where all atoms share a mode's energy equally.", "known_error": "They weren't checked against measurements. In four cells of various glasses, VASP's wavenumbers agreed within about 5 cm⁻¹ (root mean square). So small a cell describes the lowest band poorly, and overstates a localised mode's participation ratio.", "columns": ["per cent of the modes", "their mean diffusivity in mm²/s", "per cent of the conductivity at 300 K", "their mean participation ratio at Γ", "per cent of the infrared intensity at Γ, by the Born charges of cells 2, 3, 4, 5 and 6"], "by_wavenumber_per_cm": {"0 to 20": [1.6, 0.644, 8.8, 0.31, 0.3], "20 to 40": [7.3, 0.334, 20.8, 0.45, 2.1], "40 to 60": [10.8, 0.241, 22.3, 0.45, 3.4], "60 to 80": [11.9, 0.179, 18.1, 0.46, 5.1], "80 to 100": [10.8, 0.128, 11.8, 0.45, 6.8], "100 to 120": [8.1, 0.092, 6.2, 0.38, 5.1], "120 to 140": [4.6, 0.052, 2.0, 0.23, 5.0], "140 to 160": [4.0, 0.034, 1.1, 0.13, 4.9], "160 to 180": [5.4, 0.037, 1.6, 0.17, 10.4], "180 to 200": [8.1, 0.042, 2.7, 0.2, 13.6], "200 to 220": [7.0, 0.03, 1.6, 0.15, 9.6], "220 to 240": [5.8, 0.021, 1.0, 0.11, 9.6], "240 to 260": [5.7, 0.021, 0.9, 0.12, 9.7], "260 to 280": [5.1, 0.02, 0.8, 0.11, 7.9], "280 to 300": [3.4, 0.01, 0.2, 0.06, 5.4], "300 to 320": [0.4, 0.001, 0.0, 0.03, 0.7], "320 to 340": [0.1, 0.005, 0.0, 0.02, 0.4]}}, "dielectric_response": {"method": "Perturbation theory in r²SCAN+rVV10 by our DFT code, on one shifted k-point, with the ions' part from the harmonic modes at Γ. One soft mode can dominate that part in a cell, so these are medians over cells 2, 3, 4, 5 and 6.", "known_error": "These weren't checked against measurements, and defect levels in a quenched cell's gap can inflate them. In 99 chalcogenide cells the electronic constant was a median 6% above that of a method in VASP, and the static one 9%. In cells 2, 3, 4, 5 and 6, the program warned that the k-points may be too few for this response.", "electronic_dielectric_constant": 12.2, "static_dielectric_constant": 23.0, "mean_born_charges_e": {"As": -0.39, "Ge": 2.03, "Sb": 2.21, "Se": -1.88}}, "run_times": ["r²SCAN+rVV10 relaxation, perturbation theory with a field and Allen–Feldman sums in our DFT code, 6 runs (97 to 103 atoms): 732 to 1,239 s each on 16 vCPUs (AMD EPYC).", "r²SCAN+rVV10 relaxation, perturbation theory and Allen–Feldman sums in our DFT code (97 atoms): 762 s on 16 vCPUs (AMD EPYC)."]}